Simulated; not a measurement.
{"material": "amorphous Hf₇₅Si₂₅ oxynitride with 50% N", "nominal_atomic_percent": {"Hf": 28.85, "N": 30.77, "O": 30.77, "Si": 9.62}, "how_its_cells_were_made": "The learned potential PET-MAD-S 1.6 cooled 6 melts of about 104 atoms (starting temperature 4400 to 4500 K) at 96 to 99 K/ps, with its pressure corrected to DFT's, to 45% of their starting temperature, and then to 300 K in a few ps. VASP, in r²SCAN+rVV10 without spin, then relaxed each glass's atoms and volume at 0 K. Springs kept the hot anions from pairing. So fast a quench leaves more disorder than a real glass has, and the composition may really crystallise or unmix.", "cells": 6, "density": {"method": "The volume that VASP's r²SCAN+rVV10 gave after the learned potential's quench.", "known_error": "It was 4% from the measured density (root mean square) in 45 oxide glasses and dense films.", "g_per_cm3": 8.41}, "thermal_conductivity": {"method": "Calculated by the harmonic theory of Allen and Feldman, in r²SCAN+rVV10 without spin, by our plane-wave PAW DFT code. That relaxed each cell's atoms again at its volume, to 0.003 eV/Å, and found its force constants by perturbation theory, at 500 eV and Γ. They were interpolated to 4×4×4 wavevectors, with the long-ranged forces of the Born charges. A mode's diffusivity sums its couplings to the others by the heat flux, and we gave that sum's delta function a Gaussian's standard deviation of 1.2 meV, which is four spacings of the lower half of the modes. The modes have Bose–Einstein statistics, and the structure is frozen at every temperature. Anharmonicity, the long free paths of sound waves, any electrons' heat and a film's interfaces are left out.", "known_error": "It usually reads low, and it failed its check on films. For about 55 bulk oxide glasses at room temperature, it gave a median 0.8 of the measured value, and 0.65 to 1.1 for eight in ten. About a quarter of those were measured as diffusivities, which we multiplied by our own heat capacities. For 19 oxide and nitride films the median was 0.8 too, but that range was 0.5 to 1.6, and it predicted the changes between one laboratory's films no better than assuming none. In–Zn and In–Ga–Zn oxides read 0.45 to 0.75, and no oxide of Hf or Zr could be checked. Other temperatures are nearly unchecked, and the cold values can be much lower still, as Si₃N₄'s was at 100 K.", "numerical_tests": "In tests on three to fourteen oxide cells each, other k-points, a higher cutoff or HSE06 moved the value at 300 K by under 2%. Twice the atoms moved Al₂O₃'s by 2%, and SiO₂'s by −1 ± 8%. VASP's force constants, with our own sum, agreed within 3% in two cells.", "cautions": ["Some of these results are doubtful; see the notes after them."], "at_300_k_w_per_m_k": 0.722, "its_standard_error_over_the_cells": 0.01, "by_cell_at_300_k_w_per_m_k": {"1": 0.716, "2": 0.695, "3": 0.741, "4": 0.687, "5": 0.721, "6": 0.774}, "thermal_diffusivity_at_300_k_mm2_per_s": 0.308, "by_temperature_w_per_m_k": {"100 K": 0.36, "150 K": 0.488, "200 K": 0.588, "250 K": 0.665, "300 K": 0.722, "400 K": 0.798, "500 K": 0.842, "600 K": 0.869}, "notes_on_the_results": {"cautions": ["In cell 3, some interpolated modes away from Γ are imaginary, and are left out."]}}, "minimum_thermal_conductivity": {"method": "Cahill and Pohl's formula, for comparison, with the speeds of sound from Voigt's averages of VASP's r²SCAN+rVV10 elastic constants. For those a learned potential proposed how the ions follow a strain.", "known_error": "For about 75 oxides and nitrides, the value at 300 K was a median 1.0 times the measured one, and 0.7 to 1.6 for eight in ten. Such cells' Young's moduli average about a fifth under the measured ones, so the speeds are probably a tenth low.", "longitudinal_and_transverse_speeds_km_per_s": [5.06, 2.63], "at_300_k_w_per_m_k": 0.95, "at_high_temperature_w_per_m_k": 1.1}, "thermodynamics": {"method": "Our harmonic sums over the same r²SCAN+rVV10 modes of our DFT code, at constant volume.", "known_error": "They weren't checked against measurements. They leave out anharmonicity, expansion, the glass transition and the configurational entropy.", "heat_capacity_j_per_g_k": {"100 K": 0.117, "150 K": 0.171, "200 K": 0.215, "250 K": 0.251, "300 K": 0.278, "400 K": 0.316, "500 K": 0.339, "600 K": 0.353}, "vibrational_entropy_at_300_k_j_per_k_and_mole_of_atoms": 18.8, "zero_point_energy_mev_per_atom": 77.6}, "vibrations": {"method": "Our sums over the same harmonic r²SCAN+rVV10 modes and Allen–Feldman diffusivities of our DFT code, with the cells pooled. A participation ratio is 1 where all atoms share a mode's energy equally.", "known_error": "They weren't checked against measurements. In four cells of various glasses, VASP's wavenumbers agreed within about 5 cm⁻¹ (root mean square). So small a cell describes the lowest band poorly, and overstates a localised mode's participation ratio.", "columns": ["per cent of the modes", "their mean diffusivity in mm²/s", "per cent of the conductivity at 300 K", "their mean participation ratio at Γ", "per cent of the infrared intensity at Γ, by the Born charges of every cell"], "by_wavenumber_per_cm": {"0 to 100": [9.6, 0.52, 22.8, 0.2, 0.9], "100 to 200": [18.6, 0.328, 26.8, 0.25, 3.9], "200 to 300": [12.3, 0.229, 11.4, 0.31, 10.9], "300 to 400": [11.6, 0.274, 11.6, 0.31, 16.0], "400 to 500": [12.1, 0.285, 10.9, 0.3, 17.6], "500 to 600": [11.0, 0.27, 7.9, 0.29, 14.9], "600 to 700": [8.0, 0.273, 4.7, 0.25, 9.0], "700 to 800": [5.7, 0.21, 2.1, 0.17, 8.1], "800 to 900": [5.0, 0.165, 1.1, 0.11, 7.7], "900 to 1000": [4.2, 0.145, 0.6, 0.08, 7.1], "1000 to 1100": [1.8, 0.072, 0.1, 0.04, 3.2], "1100 to 1200": [0.2, 0.099, 0.0, 0.03, 0.6], "1200 to 1300": [0.1, 0.029, 0.0, 0.01, 0.2]}}, "dielectric_response": {"method": "Perturbation theory in r²SCAN+rVV10 by our DFT code, on a shifted 2×2×2 mesh, with the ions' part from the harmonic modes at Γ. One soft mode can dominate that part in a cell, so these are medians over every cell.", "known_error": "These weren't themselves checked against measurements. In 356 oxide cells both constants were a median 2% above those of a method in VASP, whose static constant erred by about 25% against measured oxides. That one was 1.6 to 1.8 times too high for five of nine films with much La or Zr, and only 0.4 to 0.6 of the four highest measured constants, those of Nb₂O₅, SrTa₂O₆, LaLuO₃ and a bismuth borate.", "electronic_dielectric_constant": 5.25, "static_dielectric_constant": 21.7, "mean_born_charges_e": {"Hf": 4.81, "N": -3.04, "O": -2.54, "Si": 3.45}}, "run_times": ["r²SCAN+rVV10 relaxation, perturbation theory with a field and Allen–Feldman sums in our DFT code, 6 runs (104 atoms): 705 to 1,048 s each on 16 vCPUs (AMD EPYC)."]}